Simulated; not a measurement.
{"formula": "SrCa2CoF8", "space_group": "P2/m", "property": "Bader charges", "method": {"name": "r²SCAN+U (U = 2.3 eV on Co), with Bader's analysis of the density", "program": "our DFT code", "known_error": "In our tests on over 100 crystals, our DFT code's and VASP's mean charges of an element differed by 0.01 e in the median, and by about 0.3 e at most, in perchlorates, where our DFT code's match a calculation with all the electrons."}, "notes": ["A Bader charge is not an oxidation state: in a salt it's usually smaller, and in an alloy it also counts how the atoms share the space.", "Our own script averages the atoms' charges, and gives any maximum of the density on a bond between two like atoms of a non-metal or metalloid to those atoms.", "The remaining notes are on the crystal's structure and ground state.", "In our tests on five chlorides and bromides, the gap in r²SCAN with a U was up to 1.5 eV too narrow. We have tested no fluoride, whose gap may be several eV too narrow.", "r²SCAN+U can choose the wrong magnetic order, or give one to a crystal that really has none."], "structure": {"cell": {"a": 3.9, "b": 7.576, "c": 5.41, "beta": 92.22}, "sites": [["Sr", "1a", 0, 0, 0], ["Ca", "2l", 0.5, 0.2643, 0.5], ["Co", "1b", 0, 0.5, 0], ["F", "2m", 0.4934, 0, 0.7338], ["F", "2n", 0.4688, 0.5, 0.2313], ["F", "4o", 0.0163, 0.2749, 0.7527]], "relaxed_in": "r²SCAN+U (U = 2.3 eV on Co)", "starting_structure": "a calculated one from the Alexandria database"}, "values": {"mean_charges_e": {"Sr": 1.71, "Ca": 1.69, "Co": 1.57, "F": -0.83}, "mean_basin_volumes_Å3": {"Sr": 15.5, "Ca": 11.4, "Co": 10.0, "F": 13.9}}, "ground_state": {"method": "r²SCAN+U", "program": "our DFT code", "energy_above_hull_meV_per_atom": 53, "magnetic_order": "antiferromagnetic"}, "run_times": {"this_property": ["Our DFT code, r²SCAN+U single point with Bader charges (24 atoms, 120 k-points, spin-polarised): 33 s on 16 vCPUs (AMD EPYC)."]}}